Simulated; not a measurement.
{"step": "Zn(C2H5)2* → Zn(C2H5)* + C2H5*", "covered_by": "hfac*, 3 in the cell, or 1.9 a nm²", "abbreviations": {"hfac": "hexafluoroacetylacetonate, C5HO2F6"}, "face": "Ir(111)", "about": "Part of a network of reactions for the thermal atomic layer deposition of Ir on itself. The slab was cut from the crystal at rev-vdW-DF2's lattice (a = 3.859 Å), and is 11.1 Å thick, with its lowest 67% of atoms held. In rev-vdW-DF2's tests of this slab with Cl, CO and an adatom, a finer k-mesh than the energies' moved an energy of adsorption by up to 0.02 eV (1.0%), a wider cell (where the site was the same) by 0.05 eV (2.3%), and more held layers by 0.06 eV (2.9%), where the percentages are of those energies' mean size.", "method": "Plane-wave PAW DFT in our DFT code. rev-vdW-DF2 made the structures and vibrations, from starts that learned potentials proposed, and r²SCAN+rVV10, optB88-vdW and RPBE are single points on those structures. optB88-vdW is close kin to rev-vdW-DF2, so their agreement shows little. RPBE has no dispersion, so it binds large fragments too weakly, to the slab and to each other. A star marks what is adsorbed. Energies are electronic, with no zero-point energy unless they say so. PET-MAD ran with D3 dispersion. The slab is Ir150, with its lowest 100 atoms held, in a cell of 1.61 nm² by 30 Å, with a dipole correction. Its k-mesh is 2×2 shifted for structures and 3×3 shifted for energies, which are extrapolated from a Gaussian smearing of 0.2 eV. Each energy had a search for lower electronic states. rev-vdW-DF2's also tested for a magnet, and the other methods have spin only where it found one. In a bond or a structure the slab's atoms are marked (s) and the layer's (l), and z is from the slab's highest atom under the layer alone. Atoms count as bonded within 1.22 times the sum of their covalent radii plus 0.1 Å, and hollows of different stacking aren't told apart. Wavenumbers are with the slab held still, so by the reduced mass the stretch of a bond to one of its atoms is too low, by up to about half where that atom is much the lighter. The layer is held still too, so the stretch of a heavy atom's bond to one of its light atoms can be several times too low. The layer's copies are spectators, and whatever the equation names is added to them. Every structure has that same count, which stay whole on the slab but are arranged anew, and its energy is taken against the layer alone, as its own search arranged it, which needn't be the lowest way. What is added can squeeze the spectators into the rest of a small cell, which can cost more than on a wide face at this coverage. Only a metal atom that is added, bare or in a complex, may bond to spectators, and not if one of its ligands is their like. Any other bond to one counts as another species, and so as another step. Whether such a layer would form, or last at a process's temperature, isn't tested here. Each reactant and product is at its lowest found, in a cell of its own with the whole layer. But Zn(C2H5)2* was sought by landing the free molecule, so a lower form may lie behind a barrier. A path may pass through such a form, and the values still count from the given one.", "the_layer_alone_in_rev-vdW-DF2": {"copies_by_their_bonds": {"C to 1 Ir (×2); O to 1 Ir (×2)": 3}}, "search": "The learned potential PET-MAD began 18 scans and 40 guesses with the bonds half made, tried tops in 64 further arrangements of the spectators, and refined the lowest. DFT tried 3 of its lowest paths, and a lower one may exist. Moves between sites, of the spectators too, are taken to be faster than the step.", "known_errors": ["Against 15 barriers of small molecules on Ru, Rh, Ir and NiAl, derived from measurements (three are those of functionals that match molecular beams, one of them RPBE), the mean absolute error was 0.41 eV (46% of the mean size) in rev-vdW-DF2, 0.50 (55%) in r²SCAN+rVV10, 0.35 (39%) in optB88-vdW and 0.16 (18%) in RPBE. On average rev-vdW-DF2 put the 7 from the gas 0.56 eV (77%) too low, the 5 splittings on the surface 0.29 eV (31%) too low and the 3 recombinations 0.28 eV (22%) too high. In rev-vdW-DF2, 29 differences between them of over 0.2 eV (0.87 on average) were 58% off, and 86% had the right sign. So rev-vdW-DF2 missed our pass mark (0.2 eV and 25%, with differences under 50% off and 85% right in sign). RPBE met it. Trends between faces are barely tested. No measured case had a halogen, a precursor or a large ligand, or was on Mo or a silicide.", "In all 26 whole reactions that were checked against tabulated enthalpies (of metal halides, carbonyls and RuO₄), all four methods put the way from the gaseous precursor to the film too far uphill, by a mean 1.6 to 1.9 eV a molecule (47% to 57% of the mean size). Their spread doesn't show this error, and how it's shared among the steps is unknown.", "That check is of clean faces. Among spectators only two values were checked, water's binding among O on Ru and CO's barrier to burning among O on Rh (with 0.44 of a layer, against the measured 0.5), and the mean absolute error was 0.18 eV (20% of the mean size) in rev-vdW-DF2, 0.33 (37%) in r²SCAN+rVV10, 0.18 (21%) in optB88-vdW and 0.27 (30%) in RPBE. These are too few for a pass.", "A lower arrangement may exist. A fragment that is no step's reactant has seldom had such a start.", "Of 161 random states and tops on covered faces, a search twice as long from another seed found one lower by over 0.1 eV for 29 (18%), by 1.12 eV at most, and only a higher one for 25. It found one for 1 of the 2 that had none.", "In 14 random cases with no spin in the narrower cells, VASP's r²SCAN+rVV10 gave the saddles' heights over their two ends within 0.008 eV of this program's on average (1.0% of their mean size), and 0.04 eV at worst."], "outcome": "The top is a saddle that was converged on DFT's forces, with a negative curvature along its mode. DFT relaxations from its two sides gave the structures before and after it. Those could stop at 0.05 eV/Å, so either may be a shelf and no true minimum.", "top_above_the_reactants_eV": {"covered": {"rev-vdW-DF2": 0.0, "r²SCAN+rVV10": 0.04, "optB88-vdW": -0.01, "RPBE": 0.0, "range": "0.05 eV, of values near zero (0.05 eV without RPBE)"}, "clean": {"rev-vdW-DF2": 0.03, "r²SCAN+rVV10": 0.11, "optB88-vdW": 0.01, "RPBE": 0.03}}, "top_above_the_free_molecule_eV": {"covered": {"rev-vdW-DF2": -1.8, "r²SCAN+rVV10": -2.55, "optB88-vdW": -1.9, "RPBE": 0.93, "range": "3.48 eV, 194% of their mean size (0.75 eV without RPBE)", "signs": "differ, but only by RPBE's"}, "clean": {"rev-vdW-DF2": -1.84, "r²SCAN+rVV10": -2.41, "optB88-vdW": -1.8, "RPBE": -0.01}}, "rise_of_the_top_from_the_clean_face_eV": {"rev-vdW-DF2": 0.04, "r²SCAN+rVV10": -0.14, "optB88-vdW": -0.1, "RPBE": 0.94, "range": "1.08 eV, 354% of their mean size (0.18 eV without RPBE)", "signs": "differ"}, "entrance": "PET-MAD pressed the molecule through the layer onto the slab and lifted it off in several ways, and DFT relaxed only the highest point of the lowest one or two, with the height of its centre held and springs that keep its bonds from stretching far, which can raise it. A point whose layer then moved by over 0.8 Å is passed over, so the easiest way in may be lower. It lay 6.3 Å from the slab, and at -0.14 eV against the free molecule in rev-vdW-DF2. So no clear barrier over the gas was seen, but the potential may hide one further in.", "rates": {"about": "By transition-state theory, at kT/h over the highest in free energy of the top and the two sides, with no tunnelling, diffusion or count of equivalent paths. Where two fragments meet, a constant is per site, and is to be multiplied by both coverages. The adsorbate's atoms vibrate harmonically on a rigid slab, with imaginary modes and those under 50 cm⁻¹ raised to that, which understates the entropy of what is loosely bound. They leave out the layer's own vibrations and the entropy of its arrangements. The products apart have no energy here, so no rise to them is counted.", "°C": [200, 300, 400], "forward": {"rev-vdW-DF2_zero_point_change_to_the_top_eV": -0.01, "rev-vdW-DF2_prefactor_over_the_top_at_300_°C_per_s": "1.5e+12", "log10_rate_constant_per_s": {"rev-vdW-DF2": [12.2, 12.2, 12.2], "r²SCAN+rVV10": [11.8, 11.9, 11.9], "optB88-vdW": [12.3, 12.3, 12.3], "RPBE": [12.2, 12.2, 12.2], "range": [0.5, 0.4, 0.4], "range_without_RPBE": [0.5, 0.4, 0.4]}}, "from_the_gas": {"about": "Of an ideal gas that is trapped at every collision, and then either leaves or takes this step, on 15 sites a nm². It assumes a free way to where the path begins, which may be a ready hole in the layer, so the real chance may be orders of magnitude lower.", "collisions_per_site_and_s_at_10_Pa": [7300.0, 6600.0, 6100.0], "log10_chance_per_collision_if_the_way_in_is_free": {"rev-vdW-DF2": [0.0, 0.0, 0.0], "r²SCAN+rVV10": [0.0, 0.0, 0.0], "optB88-vdW": [0.0, 0.0, 0.0], "RPBE": [-17.0, -15.2, -13.9], "range": [17.0, 15.2, 13.9], "range_without_RPBE": [0.0, 0.0, 0.0]}}}, "in_rev-vdW-DF2": {"apart": {"Zn(C2H5)2*": "Zn to 3 Ir; C to 1 Ir (×2)", "C2H5*": "C to 1 Ir"}, "along_the_path": {"before": {"eV_against_the_top_on_the_structures_mesh": 0.0, "parting_Zn1–C2_Å": 2.3, "bonded": "Zn to 3 Ir; C to 1 Ir (×2)"}, "top": {"eV_against_the_top_on_the_structures_mesh": 0.0, "parting_Zn1–C2_Å": 2.48, "bonded": "Zn to 3 Ir; C to 1 Ir (×2)"}, "after": {"eV_against_the_top_on_the_structures_mesh": -0.58, "parting_Zn1–C2_Å": 4.13, "bonded": "Zn to 3 Ir; C to 1 Ir (×2)"}}, "at_the_top": {"bonds_to_the_slab_Å": {"Zn1–Ir(s)": [2.39, 2.55, 2.88], "C2–Ir(s)": [2.16], "C9–Ir(s)": [2.22]}, "own_bonds_Å": {"Zn1–H4": 1.84, "C2–H4": 1.15, "C2–C5": 1.51, "Zn1–C9": 2.3, "C9–C12": 1.52}, "bader_charge_e": 0.47, "bader_charges_e": {"Zn1": 0.68, "C2": -0.15, "C5": 0.04, "C9": -0.21, "C12": 0.02}, "work_function_eV": {"the_layer_alone": 6.14, "with_it": 5.51}, "wavenumbers_cm-1": "36i 100 104 116 124 130 171 221 249 255 266 289 332 405 427 611 660 877 923 941 960 1013 1022 1163 1163 1172 1217 1351 1356 1381 1387 1400 1410 1413 1421 2445 2687 2801 2877 2910 2937 2940 2986 2998 3020", "to_the_nearest_spectators_Å": ["H3–O(l) 2.16", "C5–F(l) 2.85", "Zn1–F(l) 3.55"], "structure_Å": "Zn1 0.00 0.00 1.93; C2 -2.13 -1.24 2.21; H3 -3.06 -0.67 2.31; H4 -1.45 -0.61 2.89; C5 -2.23 -2.58 2.89; H6 -1.29 -3.15 2.84; H7 -3.02 -3.19 2.40; H8 -2.52 -2.47 3.95; C9 1.39 -1.80 2.24; H10 1.41 -2.90 2.25; H11 0.55 -1.63 2.98; C12 2.68 -1.24 2.83; H13 2.69 -0.14 2.90; H14 2.87 -1.66 3.83; H15 3.55 -1.52 2.20; Ir(s) -1.76 -1.33 0.08; Ir(s) -0.41 1.12 -0.14; Ir(s) 1.05 -1.41 0.08; O(l) -4.97 -1.54 1.81; F(l) -2.40 -5.37 3.47; F(l) -1.69 2.18 4.17"}}, "notes": ["Some of the clean face's values are from a cell of another width.", "Past the top further bonds part, to give Zn* + 2 C2H5*, so the path doesn't end at the equation's products.", "In RPBE the reactant lies above the free molecule at this structure, so barriers and rates from that state mean little there."], "doubts": ["Some of these results are doubtful; see the notes after them."], "notes_on_the_results": {"doubts": ["In rev-vdW-DF2 1 of 4 starts of Zn(C2H5)2* on the clean face didn't stay as they were. The lowest of those became Zn(C2H5)* + C2H5*, 0.65 eV below the given state, which may be short-lived.", "On PET-MAD 100 of 112 starts of Zn(C2H5)2* on the clean face broke up, so it may split as it lands. Its state is only the lowest that stayed whole."]}, "run_times": ["a search for a fragment's layers with the learned potential PET-MAD (234 atoms): 5,997 s on 16 vCPUs (AMD EPYC).", "anneals by molecular dynamics, and relaxations with a learned potential, and not DFT (192 atoms): 169 s on one shared H100.", "relaxations with a learned potential, and not DFT (192 atoms): 3 s on one shared H100.", "rev-vdW-DF2 relaxation of a slab in our DFT code, 4 runs (192 atoms): 476 to 725 s each on 16 vCPUs (AMD EPYC).", "a run of our DFT code that needed more memory, 2 runs (192 atoms): 425 to 481 s each on 16 vCPUs (AMD EPYC).", "a run of our DFT code that needed more memory (192 atoms): 1,212 s on 32 vCPUs (AMD EPYC).", "rev-vdW-DF2 single point on a slab in our DFT code, with a search for lower electronic states (192 atoms): 1,584 s on 60 vCPUs (Intel Xeon).", "a search for a fragment's poses with the learned potential PET-MAD (165 atoms): 3,845 s on 16 vCPUs (Intel Xeon).", "a search for a step's saddles with the learned potential PET-MAD, 2 runs (165 to 207 atoms): 2,892 to 2,965 s each on 16 vCPUs (AMD EPYC).", "a search for a fragment's poses among spectators with the learned potential PET-MAD (207 atoms): 2,481 s on 16 vCPUs (AMD EPYC).", "rev-vdW-DF2 search for a saddle and its ends in our DFT code, with the learned potential PET-MAD choosing the steps (207 atoms): 5,665 s on 16 vCPUs (Intel Xeon).", "rev-vdW-DF2 single point on a slab in our DFT code, with a search for lower electronic states, 2 runs (192 to 207 atoms): 1,054 to 1,171 s each on 32 vCPUs (AMD EPYC).", "r²SCAN+rVV10 single point on a slab in our DFT code, with a search for lower electronic states (192 atoms): 1,039 s on 16 vCPUs (AMD EPYC).", "optB88-vdW single point on a slab in our DFT code, with a search for lower electronic states (192 atoms): 357 s on 16 vCPUs (AMD EPYC).", "RPBE single point on a slab in our DFT code, with a search for lower electronic states (192 atoms): 304 s on 16 vCPUs (AMD EPYC).", "rev-vdW-DF2 single point on a slab in our DFT code, with a search for lower electronic states (192 atoms): 203 s on 16 vCPUs (AMD EPYC).", "r²SCAN+rVV10 single point on a slab in our DFT code, with a search for lower electronic states (207 atoms): 635 s on 32 vCPUs (Intel Xeon).", "optB88-vdW single point on a slab in our DFT code, with a search for lower electronic states (207 atoms): 167 s on 32 vCPUs (AMD EPYC).", "RPBE single point on a slab in our DFT code, with a search for lower electronic states (207 atoms): 123 s on 32 vCPUs (AMD EPYC).", "rev-vdW-DF2 force constants of an adsorbate by finite differences in our DFT code, 3 runs (207 atoms): 2,405 to 3,519 s each on 16 vCPUs (Intel Xeon)."]}